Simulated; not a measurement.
{"formula": "AgScP2Se6", "space_group": "P-31c", "property": "Bader charges", "method": {"name": "r²SCAN+rVV10, with Bader's analysis of the density", "program": "our DFT code", "known_error": "In our tests on over 100 crystals, our DFT code's and VASP's mean charges of an element differed by 0.01 e in the median, and by about 0.3 e at most, in perchlorates, where our DFT code's match a calculation with all the electrons."}, "notes": ["A Bader charge is not an oxidation state: in a salt it's usually smaller, and in an alloy it also counts how the atoms share the space.", "Our own script averages the atoms' charges, and gives any maximum of the density on a bond between two like atoms of a non-metal or metalloid to those atoms.", "The remaining notes are on the crystal's structure and ground state.", "r²SCAN+rVV10 puts Cu's and Ag's filled d levels too high, so such a compound's gap is typically 0.6 to 1.1 eV too narrow, and can close."], "structure": {"cell": {"a": 6.465, "c": 13.42}, "sites": [["Ag", "2c", "1/3", "2/3", 0.25], ["Sc", "2a", 0, 0, 0.25], ["P", "4f", "1/3", "2/3", 0.6668], ["Se", "12i", 0.0212, 0.3308, 0.6194]], "relaxed_in": "r²SCAN+rVV10", "starting_structure": "a calculated one from the Materials Project"}, "values": {"mean_charges_e": {"Ag": 0.37, "Sc": 1.78, "P": 0.42, "Se": -0.5}, "mean_basin_volumes_Å3": {"Ag": 20.0, "Sc": 10.9, "P": 14.8, "Se": 30.4}}, "ground_state": {"method": "r²SCAN+rVV10", "program": "our DFT code", "energy_above_hull_meV_per_atom": 0, "magnetic_order": "none"}, "run_times": {"this_property": ["Our DFT code, r²SCAN+rVV10 single point with Bader charges (20 atoms, 108 k-points): 19 s on 16 vCPUs (AMD EPYC)."]}}